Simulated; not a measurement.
{"material": "Fm-3m SrF₂(111) on P-6m2 WC(10-10)", "what": "A dielectric film's permittivity, and the inverse capacitance of its ideal interface, calculated in r²SCAN+rVV10", "check_against_measurements": "The interface capacitance from this method failed its check against measurements, so it is only an ideal, abrupt interface's and shouldn't be taken for a real device's. On six measured capacitors it did worse than guessing, being about 60 m²/F too low for two of amorphous Al₂O₃, for which sapphire stood in, and from 7 too low to 9 too high for the others. The permittivities were far better than guessing, but also missed the bars that were set beforehand: the static one through a few crystals with soft modes, and the electronic one narrowly.", "cell": {"method": "Both lattices are from r²SCAN+rVV10 in VASP, and the electrode is strained to fit the film. This is the pair's smallest fit, whose faces needn't be those that would grow. The learned potential PET-MAD, with D3's dispersion, relaxed 32 placings and chose the endings and how the two lie. r²SCAN+rVV10 in our DFT code then relaxed the stack to 0.01 eV/Å, within any symmetry that it nearly had, and with the electrode's last 3 Å held where that potential left it. The DFT runs have no spin. It wasn't searched for unstable modes, and nothing tests whether the two would react.", "film": {"bulk_lattice_lengths_A": [5.774, 5.774, 5.774], "atoms": 63, "thickness_between_outer_atoms_A": 21.9, "plane_at_the_interface_before_relaxing": "3 F"}, "electrode": {"bulk_lattice_lengths_A": [2.905, 2.905, 2.833], "atoms": 40, "thickness_between_outer_atoms_A": 8.0, "plane_at_the_interface_before_relaxing": "5 C", "strain_in_the_plane": "+5.0% and +0.3%"}, "shortest_distance_across": "2.40 Å, from the electrode's W to the film's F"}, "definitions": "The permittivity is along the film's normal. For a film of thickness t, 1/C per area is t/(ε ε₀) plus this one interface's inverse capacitance, and a capacitor's other interface adds its own. t counts from where the film would begin if all its atoms had the density of its middle, and each Å by which that plane is moved into the film adds 11.29/ε m²/F. A negative value only means that the film acts thinner than t. The added oxide thickness is the same quantity in Å of SiO₂. The electrode's imperfect screening is included. A small part of that, the Fermi level's rise within its bands, was worked out from its levels outside the program. Here t counts from 1.36 Å above the electrode's highest atom. Our DFT code's own output counts t from the input's dielectric_boundary, midway between the two sides, and lacks that small part, so it prints another value.", "with_relaxed_ions": {"method": "r²SCAN+rVV10, on 7×3 k-points with 0.15 eV of Gaussian smearing. A charged sheet over the film draws in 3×10¹² electrons per cm², and the values come from a straight line through the potential's change in the film. The ions relax in its field, at 0 K, with the film free along its normal and in shear but clamped in its plane. Constant forces cancel those that the first relaxation left.", "program": "Our DFT code (PAW, 500 eV)", "known_error": "The permittivity was a median of 4% from measurements at room temperature, on 39 crystals, but four of the five measured above 30 came out 18 to 110% too high. The inverse capacitance failed its check, and in trials on about 40 stacks a thicker film, a tighter relaxation or an electrode's finer k-mesh moved it by up to 0.8 m²/F, but for one that then fell into another structure.", "errors_from_the_lines_bend_and_any_leak_alone": {"permittivity": 0.003, "inverse_capacitance_m2_per_F": 0.01}, "static_permittivity": 6.39, "inverse_interface_capacitance_m2_per_F": -0.3, "added_oxide_thickness_A": -0.1}, "with_frozen_ions": {"method": "r²SCAN+rVV10, on 7×3 k-points with 0.15 eV of Gaussian smearing. A charged sheet over the film draws in 3×10¹² electrons per cm², and the values come from a straight line through the potential's change in the film. The ions are frozen.", "program": "Our DFT code (PAW, 500 eV)", "known_error": "The permittivity was 5% too high on average, against 36 measured crystals. This inverse capacitance wasn't compared with measurements. A k-mesh twice as fine moved it by up to 0.3 m²/F on ten electrodes. VASP repeated it within 0.5 on five of the six stacks that had a value in both codes.", "errors_from_the_lines_bend_and_any_leak_alone": {"permittivity": 0.0005, "inverse_capacitance_m2_per_F": 0.01}, "electronic_permittivity": 2.18, "inverse_interface_capacitance_m2_per_F": 2.5, "added_oxide_thickness_A": 0.9}, "bulk_crystal": {"method": "The dielectric response of the film's bulk crystal in r²SCAN+rVV10, along the film's normal, at 0 K and in a fixed cell", "program": "our DFT code", "known_error": "Against measurements, the electronic value was 5% too high on average (41 crystals). The static one was a median of 5% off (43), but up to 60% too high where a mode is soft, and over three times too high in rutile.", "pressure_at_this_lattice_GPa": -0.4, "static_permittivity": 6.49, "electronic_permittivity": 2.18}, "structure": {"about": "As relaxed above. The first 63 atoms are the film's.", "cell_in_the_plane_A": [[4.083, 0.0], [-2.041, 10.607]], "symbols": "F Sr F F Sr F F Sr F F Sr F F Sr F F Sr F F Sr F F Sr F F Sr F F Sr F F Sr F F Sr F F Sr F F Sr F F Sr F F Sr F F Sr F F Sr F F Sr F F Sr F F Sr F W C W C W C W C W C W C W C W C W C W C W C W C W C W C W C W C W C W C W C W C", "positions_A": "-0.03 2.47 37.75; -2.07 10.72 36.95; 2.01 1.29 36.11; -0.03 0.11 34.48; 2.01 1.29 33.64; -0.03 2.47 32.81; 2.01 1.29 31.14; -0.03 2.47 30.31; -0.03 0.11 29.48; -0.03 2.47 27.82; -0.03 0.12 26.99; 2.01 1.30 26.16; -0.03 0.12 24.49; 2.01 1.30 23.66; -0.03 2.48 22.84; 2.01 1.30 21.17; -0.03 2.49 20.34; -0.03 0.14 19.54; -0.03 2.60 17.84; 2.01 10.72 17.10; 2.02 1.29 16.47; 2.01 6.01 37.75; 2.01 3.65 36.95; -0.03 4.83 36.11; 2.01 3.65 34.48; -0.03 4.83 33.64; 2.01 6.01 32.81; -0.03 4.83 31.14; 2.01 6.01 30.31; 2.01 3.65 29.48; 2.01 6.01 27.82; 2.01 3.65 26.99; -0.03 4.83 26.16; 2.01 3.66 24.50; -0.03 4.83 23.67; 2.01 6.01 22.84; -0.03 4.84 21.18; 2.01 6.00 20.34; 2.01 3.66 19.50; 2.01 5.94 17.83; 2.01 3.65 16.98; -0.02 4.88 15.87; -0.03 9.54 37.75; -0.03 7.18 36.95; 2.01 8.36 36.11; -0.03 7.18 34.48; 2.01 8.36 33.64; -0.03 9.54 32.81; 2.01 8.36 31.14; -0.03 9.54 30.31; -0.03 7.19 29.48; -0.03 9.55 27.82; -0.03 7.19 26.99; 2.01 8.37 26.16; -0.03 7.19 24.50; 2.01 8.37 23.67; -0.03 9.54 22.85; 2.01 8.36 21.17; -0.03 9.55 20.36; -0.03 7.17 19.51; -0.03 9.53 17.92; -0.03 7.20 17.03; 2.01 8.35 16.43; 3.05 1.74 6.00; 3.05 3.86 6.67; 2.03 2.80 8.37; -0.01 2.81 9.20; 3.05 1.75 10.85; 3.06 3.87 11.69; 2.02 2.81 13.37; -0.02 2.75 13.97; -1.04 5.99 6.00; -1.04 8.11 6.67; 2.03 7.05 8.37; -0.02 7.04 9.21; -1.04 5.98 10.88; -1.05 8.09 11.67; 2.03 7.04 13.39; -0.02 7.09 14.00; 1.01 3.86 6.00; 1.00 5.98 6.67; -0.02 4.92 8.37; 2.03 4.92 9.21; 1.01 3.87 10.88; 1.00 5.98 11.71; -0.02 4.92 13.47; 2.02 4.90 13.97; -1.04 10.23 6.00; 1.00 1.74 6.67; -0.02 0.68 8.37; 2.03 0.68 9.20; -1.04 10.23 10.85; 1.01 1.75 11.65; -0.02 0.68 13.34; 2.03 0.66 13.89; 1.01 8.11 6.00; 1.00 10.23 6.67; -0.02 9.17 8.37; 2.03 9.17 9.20; 1.00 8.10 10.86; 1.00 10.22 11.64; -0.01 9.16 13.35; 2.03 9.21 13.90"}, "run_times": ["structure search with the learned potential PET-MAD and D3 (103 atoms): 157 s on 16 vCPUs (AMD EPYC).", "r²SCAN+rVV10 relaxation of the stack in our DFT code (103 atoms): 461 s on 16 vCPUs (AMD EPYC).", "r²SCAN+rVV10 gating of the stack with frozen ions in our DFT code (103 atoms): 550 s on 16 vCPUs (AMD EPYC).", "r²SCAN+rVV10 gating of the stack with relaxed ions in our DFT code (103 atoms): 1,391 s on 32 vCPUs (AMD EPYC).", "r²SCAN+rVV10 dielectric response of the bulk crystal in our DFT code (3 atoms): 11 s on 16 vCPUs (AMD EPYC)."]}